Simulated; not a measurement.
{"formula": "C8H11ClCuN2O3S", "space_group": "P-1", "property": "electric field gradients and quadrupole couplings", "method": {"name": "r²SCAN+rVV10", "program": "dft", "known_error": "In our tests on 74 crystals, none a known magnet or with a U, 83 quadrupole couplings lay typically 10% from the measured ones, but small ones can be far off, and in four salts with nearly degenerate d orbitals Fe's Mössbauer splittings were mostly 1.6 to 3 times too large."}, "notes": ["The gradients are for atoms at rest. Vzz is the tensor's principal value of largest size. A coupling is the size of eQVzz/h, for the isotope's tabulated quadrupole moment Q (Stone, IAEA, INDC(NDS)-0833, 2021). A site's number counts its element's sites in the structure's order.", "The gradients are those of the magnetic state, whose order, uneven filling of the orbitals or slight distortion can give a site a gradient or an asymmetry that the structure's symmetry forbids. Where it makes a site's atoms differ, the largest is given. An NQR line leaves out the hyperfine field of that order, which would split it.", "Our tests had no ²H, and no ¹⁴N in a molecule. Where water or a CH₃, NH₃ or NH₄ group turns, a measured coupling is an average, and can be far smaller.", "The remaining notes are on the crystal's structure and ground state.", "r²SCAN binds monovalent Cu in oxides too weakly against divalent Cu and the metal, by about 0.1 eV for each Cu atom in our test against measurement. So it makes Cu₂O unstable against CuO and Cu, though the real one is stable. r²SCAN binds monovalent Cu in halides too weakly against divalent Cu and the metal, by 0.3 to 0.5 eV for each Cu atom in our tests against measurement. So it makes the real CuCl, CuBr and CuI unstable, and halides with less Cu too stable.", "Without a U, the gap in r²SCAN+rVV10 of a compound with moments on an open d shell can be several times too narrow.", "r²SCAN+rVV10 can choose the wrong magnetic order, or give one to a crystal that really has none."], "caution": "Some of these results are doubtful; see the notes after them.", "structure": {"cell": {"a": 8.115, "b": 8.168, "c": 9.021, "alpha": 105.26, "beta": 97.87, "gamma": 112.21}, "sites": [["N", "2i", 0.1263, 0.2183, 0.315], ["N", "2i", 0.1359, 0.6857, 0.7705], ["H", "2i", 0.006, 0.2479, 0.6594], ["H", "2i", 0.0418, 0.5474, 0.7311], ["H", "2i", 0.1811, 0.6693, 0.5402], ["H", "2i", 0.1866, 0.4648, 0.9259], ["H", "2i", 0.2619, 0.8972, 0.6799], ["H", "2i", 0.3034, 0.2305, 0.7373], ["H", "2i", 0.3504, 0.182, 0.2607], ["H", "2i", 0.3738, 0.641, 0.7616], ["H", "2i", 0.41, 0.8543, 0.9037], ["H", "2i", 0.4281, 0.5988, 0.012], ["H", "2i", 0.4809, 0.1962, 0.5342], ["Cu", "2i", 0.0105, 0.2079, 0.102], ["C", "2i", 0.0295, 0.2363, 0.4231], ["C", "2i", 0.0898, 0.2405, 0.5762], ["C", "2i", 0.1477, 0.7557, 0.636], ["C", "2i", 0.2552, 0.2288, 0.6185], ["C", "2i", 0.2836, 0.2032, 0.3548], ["C", "2i", 0.299, 0.6067, 0.9724], ["C", "2i", 0.3161, 0.7048, 0.8506], ["C", "2i", 0.3534, 0.2092, 0.506], ["O", "2i", 0.0932, 0.7579, 0.0933], ["O", "2i", 0.2195, 0.6093, 0.2441], ["O", "2i", 0.4249, 0.9078, 0.2237], ["S", "2i", 0.2608, 0.7311, 0.1478], ["Cl", "2i", 0.2211, 0.1465, 0.9816]], "relaxed_in": "r²SCAN+rVV10", "starting_structure": "a measured one from the Crystallography Open Database"}, "values": {"sites": {"N1": {"Vzz_1e21_V_per_m2": -5.23, "asymmetry": 0.05, "isotope": "14N", "quadrupole_coupling_size_MHz": 2.58, "highest_NQR_line_MHz": 1.97}, "N2": {"Vzz_1e21_V_per_m2": -6.44, "asymmetry": 0.29, "isotope": "14N", "quadrupole_coupling_size_MHz": 3.18, "highest_NQR_line_MHz": 2.61}, "H1": {"Vzz_1e21_V_per_m2": 2.76, "asymmetry": 0.05, "isotope": "2H", "quadrupole_coupling_size_MHz": 0.191, "highest_NQR_line_MHz": 0.145}, "H2": {"Vzz_1e21_V_per_m2": 3.18, "asymmetry": 0.14, "isotope": "2H", "quadrupole_coupling_size_MHz": 0.22, "highest_NQR_line_MHz": 0.172}, "H3": {"Vzz_1e21_V_per_m2": 2.59, "asymmetry": 0.06, "isotope": "2H", "quadrupole_coupling_size_MHz": 0.179, "highest_NQR_line_MHz": 0.137}, "H4": {"Vzz_1e21_V_per_m2": 2.62, "asymmetry": 0.05, "isotope": "2H", "quadrupole_coupling_size_MHz": 0.181, "highest_NQR_line_MHz": 0.138}, "H5": {"Vzz_1e21_V_per_m2": 2.53, "asymmetry": 0.07, "isotope": "2H", "quadrupole_coupling_size_MHz": 0.175, "highest_NQR_line_MHz": 0.134}, "H6": {"Vzz_1e21_V_per_m2": 2.76, "asymmetry": 0.02, "isotope": "2H", "quadrupole_coupling_size_MHz": 0.191, "highest_NQR_line_MHz": 0.144}, "H7": {"Vzz_1e21_V_per_m2": 2.79, "asymmetry": 0.06, "isotope": "2H", "quadrupole_coupling_size_MHz": 0.193, "highest_NQR_line_MHz": 0.148}, "H8": {"Vzz_1e21_V_per_m2": 2.63, "asymmetry": 0.06, "isotope": "2H", "quadrupole_coupling_size_MHz": 0.182, "highest_NQR_line_MHz": 0.139}, "H9": {"Vzz_1e21_V_per_m2": 2.66, "asymmetry": 0.06, "isotope": "2H", "quadrupole_coupling_size_MHz": 0.184, "highest_NQR_line_MHz": 0.14}, "H10": {"Vzz_1e21_V_per_m2": 2.76, "asymmetry": 0.05, "isotope": "2H", "quadrupole_coupling_size_MHz": 0.191, "highest_NQR_line_MHz": 0.145}, "H11": {"Vzz_1e21_V_per_m2": 2.84, "asymmetry": 0.06, "isotope": "2H", "quadrupole_coupling_size_MHz": 0.196, "highest_NQR_line_MHz": 0.15}, "Cu": {"Vzz_1e21_V_per_m2": -12.4, "asymmetry": 0.07, "Vzz_axis": "at 84° to its shortest bond (to O)", "isotope": "63Cu", "quadrupole_coupling_size_MHz": 65.9, "highest_NQR_line_MHz": 33.0}, "C1": {"Vzz_1e21_V_per_m2": 2.6, "asymmetry": 0.91}, "C2": {"Vzz_1e21_V_per_m2": 2.71, "asymmetry": 0.18}, "C3": {"Vzz_1e21_V_per_m2": 2.77, "asymmetry": 0.43}, "C4": {"Vzz_1e21_V_per_m2": 4.2, "asymmetry": 0.07}, "C5": {"Vzz_1e21_V_per_m2": 3.46, "asymmetry": 0.96}, "C6": {"Vzz_1e21_V_per_m2": 1.69, "asymmetry": 0.62}, "C7": {"Vzz_1e21_V_per_m2": 2.89, "asymmetry": 0.48}, "C8": {"Vzz_1e21_V_per_m2": 3.25, "asymmetry": 0.1}, "O1": {"Vzz_1e21_V_per_m2": 13.5, "asymmetry": 0.33, "isotope": "17O", "quadrupole_coupling_size_MHz": 8.34, "highest_NQR_line_MHz": 2.45}, "O2": {"Vzz_1e21_V_per_m2": 12.3, "asymmetry": 0.16, "isotope": "17O", "quadrupole_coupling_size_MHz": 7.63, "highest_NQR_line_MHz": 2.28}, "O3": {"Vzz_1e21_V_per_m2": 11.9, "asymmetry": 0.07, "isotope": "17O", "quadrupole_coupling_size_MHz": 7.37, "highest_NQR_line_MHz": 2.21}, "S": {"Vzz_1e21_V_per_m2": 3.05, "asymmetry": 0.53, "isotope": "33S", "quadrupole_coupling_size_MHz": 5.11, "highest_NQR_line_MHz": 2.68}, "Cl": {"Vzz_1e21_V_per_m2": 10.2, "asymmetry": 0.81, "isotope": "35Cl", "quadrupole_coupling_size_MHz": 20.1, "highest_NQR_line_MHz": 11.1}}}, "ground_state": {"method": "r²SCAN+rVV10", "program": "dft", "energy_above_hull_meV_per_atom": 224, "magnetic_order": "ferromagnetic", "kind_of_order_is_decided_in_this_method": false}, "notes_on_the_results": {"notes": ["By Löwdin's projections, Cu's d orbitals hold 9.35 electrons, and dxy + dx²−y² − (dxz + dyz)/2 − dz² is −0.56, with z along the axis of Vzz. These counts move charge from anions to cations, so they compare only between sites with like neighbours, and to about 0.03 electron. A positive imbalance makes Vzz more positive, but uneven p orbitals, which aren't counted, often outweigh it.", "Where the asymmetry is near 1, Vzz's sign and axis say little.", "The remaining notes are on the crystal's structure and ground state.", "Its volume ends 5% smaller than in the measured structure from which it began. The calculation leaves out thermal and zero-point expansion.", "The magnetic order is undecided, since the lowest states are too close to rank with confidence."]}, "run_times": {"this_property": ["r²SCAN+rVV10 single point with electric field gradients (54 atoms, 80 k-points, spin-polarised): 2.9 min on 16 vCPUs (Intel Xeon).", "r²SCAN+rVV10 single point (54 atoms, 80 k-points, spin-polarised): 2.8 min on 16 vCPUs (Intel Xeon).", "Together these used 91 vCPU-minutes."]}}